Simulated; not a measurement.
{"formula": "La2Zn5Al3", "space_group": "P-4m2", "property": "Bader charges", "method": {"name": "r²SCAN, with Bader's analysis of the density", "program": "our DFT code", "known_error": "In our tests on over 100 crystals, our DFT code's and VASP's mean charges of an element differed by 0.01 e in the median, and by about 0.3 e at most, in perchlorates, where our DFT code's match a calculation with all the electrons."}, "notes": ["Sites are numbered by element in the order of the structure's list, and are given only where an element's atoms differ by 0.05 e or more.", "A Bader charge is not an oxidation state: in a salt it's usually smaller, and in an alloy it also counts how the atoms share the space.", "Our own script averages the atoms' charges, and gives any maximum of the density on a bond between two like atoms of a non-metal or metalloid to those atoms.", "Electrons between the atoms, as in an electride, count as an atom's unless the density has a maximum there."], "values": {"mean_charges_e": {"La": 1.42, "Zn": -0.58, "Al": 0.02}, "charges_of_unlike_sites_e": {"Zn1": -0.28, "Zn2": -0.28, "Zn3": -0.84, "Zn4": -0.75, "Al1": -0.15, "Al2": 0.1}, "mean_basin_volumes_Å3": {"La": 23.3, "Zn": 19.4, "Al": 18.4}}, "structure": {"cell": {"a": 4.34, "c": 10.563}, "sites": [["La", "2g", 0, 0.5, 0.2435], ["Zn", "1a", 0, 0, 0], ["Zn", "1b", 0.5, 0.5, 0], ["Zn", "1c", 0.5, 0.5, 0.5], ["Zn", "2g", 0, 0.5, 0.8776], ["Al", "1d", 0, 0, 0.5], ["Al", "2g", 0, 0.5, 0.6417]], "relaxed_in": "r²SCAN", "starting_structure": "a calculated one from the Alexandria database"}, "ground_state": {"method": "r²SCAN", "program": "our DFT code", "energy_above_hull_meV_per_atom": 48, "magnetic_order": "none"}, "notes_on_the_results": {"notes": ["The remaining notes are on the crystal's structure and ground state.", "Another structure of this formula, one from Alexandria in space group Ibam, lies 30 meV per atom below the crystal."]}, "run_times": {"this_property": ["Our DFT code, r²SCAN single point with Bader charges (10 atoms, 432 k-points): 20 s on 4 vCPUs (AMD EPYC)."]}}